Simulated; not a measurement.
{"formula": "Ba3Mn2ZrO9", "space_group": "P6_3/mmc", "property": "lattice thermal conductivity", "of": {"temperature_K": 600}, "method": {"name": "the phonons' Boltzmann equation with three-phonon, four-phonon and isotope scattering but none by spins, and wave-like tunnelling between branches, on forces from r²SCAN+U", "program": "The DFT code, phono3py 4.13 and FourPhonon 1.3, with our own scripts for the force constants", "known_error": "In our test of r²SCAN near 300 K on 44 crystals that are bonded in three dimensions, it lay typically 13% above single crystals' measured values and 50% above polycrystals', and one in ten was off by a factor of 2. None of those was a metal or a magnet, or held hydrogen."}, "notes": ["The crystal is taken as perfectly ordered, and any mixing of its elements on one kind of site, as in a solid solution, would usually lower the conductivity, and greatly if their masses differ widely.", "The conductivity is a mean over directions, for the perfect lattice as it is at 0 K, whether or not that survives to this temperature.", "The force constants were fitted to the forces in 44 randomly displaced supercells, with Born charges found by perturbation theory with PBEsol+U, on the crystal as relaxed in that, with a U of 3.9 eV on Mn.", "The forces are those of the antiferromagnetic state that was calculated, at 0 K. Heat that the spins carry is left out, and so is their scattering of phonons. That scattering would lower the lattice's part, above all where the spins are disordered. In our test at 300 K, MnF₂, MnO and MnTe, and NiO and Fe₂O₃ with a U, came out at 0.7 to 1.4 times their measured conductivities, but Cr₂O₃ at 3.4 times.", "The strongest bonds set the cubic forces' share, which says little of a loosely held atom.", "The carriers' medians are weighted by the heat that each mode carries, and that of the free path needn't be the product of the other two. These medians follow whichever modes still carry the heat, so more scattering can raise them.", "Branches are counted from the lowest at each wavevector.", "The phonons' mesh has 147 wavevectors, and a listed mode's share of the heat is that of all its equivalent wavevectors together. The modes nearest Γ also stand for the longer waves that the mesh misses, so their shares, and those of the lowest frequencies, depend on the mesh.", "Tunnelling between branches is in the conductivity, and is left out of the shares of the heat and of the medians.", "An element's sites are numbered in the order in which the structure lists them.", "The heat capacity and the diffusivity too are the vibrations' alone.", "Wavevectors q are in the reciprocal axes of the conventional cell.", "The remaining notes are on the crystal's structure and ground state.", "In our tests on oxides, the gap in r²SCAN with a U missed measured ones by 0.5 eV on average, and was about as often too wide as too narrow.", "r²SCAN+U can choose the wrong magnetic order, or give one to a crystal that really has none."], "values": {"conductivity_W_per_m_K": 3.1, "conductivity_by_axis_W_per_m_K": {"a": 3.0, "b": 3.0, "c": 3.3}, "isotopically_pure_conductivity_W_per_m_K": 3.1, "conductivity_in_100_nm_grains_W_per_m_K": 2.5, "conductivity_by_axis_within_one_100_nm_grain_W_per_m_K": {"a": 2.4, "b": 2.4, "c": 2.7}, "frequency_below_which_heat_is_carried_in_100_nm_grains_cm-1": {"50%": 73, "90%": 322}, "percent_of_heat_by_the_lowest_three_branches_in_100_nm_grains": 46, "lattice_thermal_diffusivity_mm2_per_s": 1.1, "isochoric_heat_capacity_MJ_per_m3_K": 2.91, "heat_carriers": {"median_free_path_nm": 22, "median_speed_km_per_s": 3.1, "median_lifetime_ps": 6.3, "percent_of_heat_capacity_that_carries_half_the_heat": 0.48}, "frequency_below_which_heat_is_carried_cm-1": {"50%": 61, "90%": 278}, "percent_of_heat_by_frequency_cm-1": {"0 to 50": 26, "50 to 100": 45, "100 to 150": 5, "150 to 200": 8, "200 to 250": 4, "250 to 300": 2, "300 to 350": 4, "350 to 400": 2, "over 400": 3}, "percent_of_heat_by_branch": {"1": 16, "2": 20, "3": 20, "4": 3, "5": 9, "6": 1, "7 to 90": 32}, "modes_that_carry_the_most_heat": [{"branch": 3, "at": "q = (1/7, 0, 0)", "equivalent_wavevectors": 6, "frequency_cm-1": 60, "speed_km_per_s": 5.8, "lifetime_ps": 11, "percent_of_heat": 12.0}, {"branch": 5, "at": "q = (1/7, 0, 1/3)", "equivalent_wavevectors": 12, "frequency_cm-1": 73, "speed_km_per_s": 4.8, "lifetime_ps": 6.3, "percent_of_heat": 7.6}, {"branch": 2, "at": "q = (1/7, 0, 1/3)", "equivalent_wavevectors": 12, "frequency_cm-1": 45, "speed_km_per_s": 3.2, "lifetime_ps": 13, "percent_of_heat": 6.9}, {"branch": 2, "at": "q = (1/7, 0, 0)", "equivalent_wavevectors": 6, "frequency_cm-1": 35, "speed_km_per_s": 3.4, "lifetime_ps": 17, "percent_of_heat": 6.3}, {"branch": 3, "at": "q = (0, 0, 1/3)", "equivalent_wavevectors": 2, "frequency_cm-1": 52, "speed_km_per_s": 5.7, "lifetime_ps": 17, "percent_of_heat": 5.7}, {"branch": 1, "at": "q = (1/7, 0, 1/3)", "equivalent_wavevectors": 12, "frequency_cm-1": 44, "speed_km_per_s": 3.3, "lifetime_ps": 9.8, "percent_of_heat": 5.6}, {"branch": 1, "at": "q = (1/7, 0, 0)", "equivalent_wavevectors": 6, "frequency_cm-1": 32, "speed_km_per_s": 3.2, "lifetime_ps": 15, "percent_of_heat": 5.0}, {"branch": 2, "at": "q = (1/7, 1/7, 1/3)", "equivalent_wavevectors": 12, "frequency_cm-1": 63, "speed_km_per_s": 2.7, "lifetime_ps": 5.8, "percent_of_heat": 1.9}], "heat_capacity_weighted_anharmonic_linewidth_percent_of_frequency": 3.3, "cubic_forces_at_classical_thermal_displacements_percent_of_harmonic": 19, "four_phonon_percent_of_heat_carrying_phonons_scattering": 9, "tunnelling_percent_of_conductivity": 19}, "structure": {"cell": {"a": 5.741, "c": 14.043}, "sites": [["Ba", "2b", 0, 0, 0.25], ["Ba", "4f", "1/3", "2/3", 0.0951], ["Mn", "4f", "1/3", "2/3", 0.6591], ["Zr", "2a", 0, 0, 0], ["O", "6h", 0.5219, 0.0438, 0.25], ["O", "12k", 0.1728, 0.3456, 0.5849]], "relaxed_in": "r²SCAN+U (U = 1.7 eV on Mn)", "starting_structure": "a guess, made by putting other elements into another crystal's structure, and relaxing or resizing it with learned potentials"}, "ground_state": {"method": "r²SCAN+U", "program": "dft", "energy_above_hull_meV_per_atom": 1, "magnetic_order": "antiferromagnetic"}, "notes_on_the_results": {"notes": ["The conductivity would be 8% higher without four-phonon scattering, and unchanged in the relaxation-time approximation.", "Our own correction for the longest sound waves, which phono3py's mesh samples poorly, gives 16% of the conductivity.", "The grains' walls are taken to scatter every phonon. The conductivity in grains includes 0.60 W/(m K) of tunnelling, which was calculated again with the walls' scattering added to the modes' widths. The values by axis within one grain include tunnelling.", "Tunnelling isn't calculated again for the mean values without four-phonon scattering and with one isotope of each element, but is held at 0.60 W/(m K).", "By the fitted force constants, the lowest optical mode at Γ is 68 cm⁻¹, moving the atoms mostly perpendicular to c, with 61% of its kinetic energy on Ba (61% on Ba2), 18% on Zr and 15% on O (14% on O2); and the lowest mode of the waves that double the cell, at A, is 41 cm⁻¹, moving the atoms mostly perpendicular to c, with 58% of its kinetic energy on Ba (41% on Ba2 and 17% on Ba1), 17% on O (12% on O2), 13% on Zr and 12% on Mn. A mode can be low because its atoms are heavy, so these shares needn't show which atom is held most loosely.", "A separate calculation of its harmonic spectrum, by frozen waves, found no imaginary mode at its own wavevectors."]}, "run_times": {"this_property": ["Drawing of randomly displaced supercells: 3 s on 4 vCPUs (AMD EPYC).", "r²SCAN+U single point, 48 runs (spin-polarised): from 23 s (90 atoms, 3 k-points) to 1.7 min (150 atoms, 6 k-points) on 16 vCPUs, summing to 39 min.", "PBEsol+U single point (30 atoms, 32 k-points, spin-polarised): 25 s on 4 vCPUs (AMD EPYC).", "PBEsol+U single point (30 atoms, 147 k-points, spin-polarised): 22 s on 16 vCPUs (AMD EPYC).", "PBEsol+U relaxation (30 atoms, 32 k-points, spin-polarised, 6 steps): 16 s on 16 vCPUs (AMD EPYC).", "PBEsol+U single point with band energies, 2 runs (30 atoms, 147 k-points, spin-polarised): 22 s (bands at 11 k-points) and 46 s (bands at 38 k-points) on 16 vCPUs (AMD EPYC).", "PBEsol+U DFPT permittivity and Born charges with their ground state (30 atoms, 50 k-points, further k-points of its own for the field's response, spin-polarised): 88 s on 16 vCPUs (AMD EPYC).", "phono3py and FourPhonon, phonon Boltzmann transport with three-phonon scattering and randomly sampled four-phonon processes, after a fit of force constants to given forces (30 atoms, 147 three-phonon q-points): 3.2 min on 16 vCPUs (AMD EPYC).", "Together these used 12 vCPU-hours."]}}